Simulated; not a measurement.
{"formula": "LaIrSi", "space_group": "P2_13", "property": "surface energy and work function", "of": {"face": "(1 1 1)", "terminations": ["3 La, with 3 Ir at 1.06 Å beneath it as cut", "3 Si, with Ir at 0.44 Å beneath it as cut"]}, "method": {"name": "r²SCAN on a slab", "program": "dft", "known_error": "In our r²SCAN tests, work functions were 0.2 eV too low on average and up to 0.7 (37 faces of 16 crystals), and five elements' mean surface energies within 21% of measurement; compounds' are untested."}, "notes": ["The surface stress is rough: in our test on one face of a metal, it went from 0.8 to 1.9 N/m with the mesh and the thickness.", "The cut breaks 22.5 La–Si (3.28 to 3.57 Å), 8.4 La–La (3.93 Å), 5.6 La–Ir (3.14 to 3.19 Å) and 4.2 Ir–Si (2.33 Å) bonds per nm², for the two new faces together.", "The slab's two sides differ, so its energy and stress are their means, and any pair of numbers is in the order of the terminations.", "The slab is bare and stoichiometric. A learned potential (PET-OMat) chose its cut and starting positions, from which r²SCAN relaxed it, with its middle held. A reconstruction may have been missed, and no other thickness was tried.", "The values leave out spin–orbit coupling."], "caution": "The crystal's structure or ground state is in some doubt; see the notes after the results.", "values": {"mean_surface_energy_J_per_m2": 1.54, "work_function_eV": [2.56, 4.52], "mean_tensile_surface_stress_averaged_over_directions_N_per_m": 0.6, "outer_atoms_move_out_from_slab_middle_A": [{"La": -0.14}, {"Si": -0.16}]}, "structure": {"cell": {"a": 6.413}, "sites": [["La", "4a", 0.1114, 0.1114, 0.1114], ["Ir", "4a", 0.8245, 0.8245, 0.8245], ["Si", "4a", 0.4068, 0.4068, 0.4068]], "relaxed_in": "r²SCAN", "starting_structure": "a measured one from the Crystallography Open Database", "slab": {"atoms": 36, "thickness_A": 11.1, "surface_cell": {"a": 9.07, "b": 9.07, "gamma": 60.0}}}, "ground_state": {"method": "r²SCAN", "program": "dft", "energy_above_hull_meV_per_atom": 0, "magnetic_order": "none"}, "notes_on_the_results": {"notes": ["Another cut of this face gives 1.52 J/m², as the mean of its two sides.", "The remaining notes are on the crystal's structure and ground state.", "Learned potentials relaxed some other structures of this formula and put them higher, and DFT didn't calculate them, so one may still be lower."]}, "run_times": {"this_property": ["The learned potential PET-OMat, first guess at the structure, which DFT may not use (12 atoms): 8 s on 4 vCPUs (Intel Xeon).", "The learned potential PET-OMat, screening and relaxations of candidate slabs, 3 runs (at most 112 atoms): from 46 s (1 face) to 3.2 min (9 faces) on 16 vCPUs (Intel Xeon), summing to 5.4 min.", "r²SCAN relaxation in a fixed cell, 5 runs (cell with vacuum, 6 steps): from 49 s to 83 s (both of those: 24 atoms, 36 k-points) on 16 vCPUs, summing to 5.6 min.", "r²SCAN single point, 7 runs: from 29 s (12 atoms, 891 k-points) to 96 s (36 atoms, 54 k-points, cell with vacuum) on 16 vCPUs (AMD EPYC), summing to 6.1 min.", "r²SCAN single point (12 atoms, 648 k-points): 66 s on 4 vCPUs (AMD EPYC).", "Together these used 4.6 vCPU-hours.", "These runs were for 5 cuts of its faces together."]}}